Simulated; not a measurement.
{"formula": "BiOF", "space_group": "Pbcm", "property": "spin–orbit splittings at the band edges", "method": {"name": "r²SCAN with spin–orbit coupling", "program": "dft", "known_error": "In our tests on 11 semiconductors with no atom heavier than tellurium, r²SCAN's split-off energies were typically 5% under the measured ones (in Carrier and Wei, arXiv:cond-mat/0403409), while its gaps are usually too narrow, and its spin splittings have had only one test against measurement (Sakano et al., arXiv:1205.3005)."}, "notes": ["The bands, and so the gap, were made self-consistent with spin–orbit coupling, with no atom moved.", "The crystal has an inversion, which with time reversal keeps every level twofold, so no band's spins are split.", "Coordinates of k are in the reciprocal axes of the conventional cell.", "The remaining notes are on the crystal's structure and ground state.", "With spin–orbit coupling a gap in r²SCAN is usually too narrow, so it needn't be nearer the real one than the gap without."], "values": {"r²SCAN_gap_without_the_coupling_eV": 3.67, "r²SCAN_gap_with_the_coupling_eV": 3.21, "valence_top_at": "zone-boundary point k = (0.5, 0, 0)", "conduction_bottom_at": "zone-boundary point k = (0.5, 0, 0)", "valence_spin_splitting_meV": 0, "valence_spin_splitting_coefficient_α_eV_Å": 0, "conduction_spin_splitting_meV": 0, "conduction_spin_splitting_coefficient_α_eV_Å": 0}, "measured": ["Measured on BiOF (P4/nmm): band gap 3.4 eV.", "Measured on BiOF (P4/nmm): band gap 3.6 eV (direct).", "Measured on BiOF (P4/nmm): optical gap 3.67 eV (from a Tauc plot for an indirect gap, at an unstated temperature, by diffuse reflectance, on a powder)."], "structure": {"cell": {"a": 6.221, "b": 5.353, "c": 5.312}, "sites": [["Bi", "4d", 0.2064, 0.0156, 0.25], ["O", "4c", 0.9963, 0.25, 0], ["F", "4d", 0.3505, 0.4518, 0.25]], "relaxed_in": "r²SCAN", "starting_structure": "a calculated one from the Materials Project"}, "ground_state": {"method": "r²SCAN", "program": "dft", "energy_above_hull_meV_per_atom": 0, "magnetic_order": "none"}, "notes_on_the_results": {"notes": ["Without the coupling, neither edge is a threefold level that lies clear of the other bands, so no split-off energy is given.", "The remaining notes are on the crystal's structure and ground state.", "The crystal's relaxation began in space group P2_1/c with 12 atoms in the primitive cell, and ended within 0.03 Å of the higher symmetry of space group Pbcm.", "Without spin–orbit coupling, a wide gap in r²SCAN of an oxide of Bi is typically within about 10% of the measured edge of absorption."]}, "run_times": {"this_property": ["r²SCAN+SOC single point with band energies (12 atoms, 54 k-points, with a search for the band edges over many further k-points): 12 s on 16 vCPUs (Intel Xeon)."]}}